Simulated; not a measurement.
{"formula": "NaHg2O2Cl", "space_group": "P6_222", "property": "effective masses", "method": {"name": "r²SCAN without spin–orbit coupling or phonons, as the bare bands' conductivity masses, averaged over each edge's carriers at 300 K", "program": "The DFT code and BoltzTraP2 26.3.1", "known_error": "We have no test on bands as narrow as its holes', whose masses depend strongly on the functional, and whose real carriers often hop as small polarons, while in our tests the electrons' masses of 12 semiconductors were 8% off HSE06's."}, "notes": ["A carrier's mass is the harmonic mean over directions.", "The distance to the next band is the least at one k-point, among the states within 0.1 eV of the edge.", "Spin–orbit coupling on its heavy atoms can change the masses markedly.", "The remaining notes are on the crystal's structure and ground state.", "The gap in r²SCAN is typically 20 to 30% too narrow, by our tests."], "caution": "Some of these results are doubtful; see the notes after them.", "structure": {"cell": {"a": 6.543, "c": 9.615}, "sites": [["Na", "3a", 0, 0, 0], ["Hg", "6f", 0.5, 0, 0.1724], ["O", "6j", 0.1472, 0.2944, 0.5], ["Cl", "3d", 0.5, 0, 0.5]], "relaxed_in": "r²SCAN", "starting_structure": "a calculated one from the Open Quantum Materials Database"}, "values": {"electron_mass_mₑ": 0.6, "electron_masses_by_direction_mₑ": {"in the ab plane": 0.48, "along c": 1.2}, "electron_density_of_states_mass_mₑ": 0.64, "effective_density_of_conduction_states_at_300_K_per_cm3": 1.3e+19, "conduction_bottom_at": "Γ", "distance_to_the_next_conduction_band_eV": 0.59, "hole_mass_mₑ": 3.3, "hole_masses_by_direction_mₑ": {"in the ab plane": 3.0, "along c": 4.2}, "hole_density_of_states_mass_mₑ": 4.3, "effective_density_of_valence_states_at_300_K_per_cm3": 2.2e+20, "valence_top_at": "A", "distance_to_the_next_valence_band_eV": 0.0}, "ground_state": {"method": "r²SCAN", "program": "dft", "energy_above_hull_meV_per_atom": 0, "magnetic_order": "none"}, "notes_on_the_results": {"notes": ["HSE06 puts the valence top at M, so the holes' masses may differ from these."]}, "run_times": {"this_property": ["r²SCAN single point with band energies (18 atoms, 48 k-points, bands at 24 k-points): 41 s on 4 vCPUs (Intel Xeon).", "r²SCAN single point with band energies, 4 runs (18 atoms, 48 k-points): from 34 s (bands at 84 k-points) to 2.1 min (bands at 320 k-points) on 16 vCPUs (Intel Xeon), summing to 4.3 min.", "BoltzTraP2, band interpolation and Boltzmann transport (18 atoms, 8 bands, 225 irreducible k-points): 5 s on 4 vCPUs (Intel Xeon).", "Together these used 72 vCPU-minutes."]}}